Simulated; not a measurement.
{"formula": "C25H30Cl2FeN6O8", "space_group": "P1", "property": "orbital make-up of the electronic states", "method": {"name": "r²SCAN+rVV10, with Löwdin's projections of the states", "program": "our DFT code", "known_error": "In our tests on 61 crystals, our DFT code and VASP agreed within 0.05 eV on a centre and 1 point on a share nine times in ten, but another choice of orbitals often changes a share by 10 to 60% of itself, and typically moves a centre by 0.1 eV, or by 0.3 for an early metal's d and 0.7 for a metal's p."}, "notes": ["Our DFT code projects the states on free atoms' orbitals, made orthogonal by Löwdin's method, and our own script averages over energy, so counts and shares are approximate.", "A shell's centre is the mean energy of the middle 80% of its filled states, over all its element's atoms, and its marks are the means around their 10% and 90% points. Its count includes its share of the bonds, so a formally empty shell has one too.", "What a shell has below the lowest energy that is counted, as in the 2s bands of N, O and F, is left out, so its count can be short.", "Energies are from the valence-band top, and states are counted down to −12 eV. A shell may have gaps between its marks, so its centre is a mean and needn't be a level. Weight in a distant band can pull a mark far out, and the centre too.", "The shares of the highest filled and the lowest empty state are means over any states that are degenerate with them. Those within 0.3 eV can differ, since a flatter band nearby can outweigh that state.", "The rest of the states lies in shells that aren't named, such as most elements' outer s, or in no orbital, as between the atoms. Most metals' empty p shells aren't projected on, so their neighbours' counts and shares take in part of that weight.", "The remaining notes are on the crystal's structure and ground state.", "In a crystal of molecules, the gap in r²SCAN+rVV10 was typically 35 to 45% narrower than by G₀W₀ in our tests."], "structure": {"cell": {"a": 8.282, "b": 9.682, "c": 10.442, "alpha": 63.26, "beta": 67.95, "gamma": 86.24}, "sites": [["N", "1a", 0, 0, 0], ["N", "1a", 0.0134, 0.2925, 0.8122], ["N", "1a", 0.0956, 0.2364, 0.0533], ["N", "1a", 0.6904, 0.1061, 0.0212], ["N", "1a", 0.776, 0.0435, 0.2565], ["N", "1a", 0.8076, 0.3653, 0.0307], ["H", "1a", 0.0126, 0.1279, 0.2929], ["H", "1a", 0.0524, 0.4979, 0.1867], ["H", "1a", 0.0474, 0.587, 0.3033], ["H", "1a", 0.1184, 0.2325, 0.6254], ["H", "1a", 0.1653, 0.1481, 0.4339], ["H", "1a", 0.1883, 0.9527, 0.6781], ["H", "1a", 0.2175, 0.6946, 0.8725], ["H", "1a", 0.2304, 0.4723, 0.6839], ["H", "1a", 0.2489, 0.5793, 0.1678], ["H", "1a", 0.2875, 0.2833, 0.7267], ["H", "1a", 0.274, 0.3382, 0.3503], ["H", "1a", 0.3039, 0.0262, 0.0748], ["H", "1a", 0.3972, 0.1851, 0.3402], ["H", "1a", 0.4401, -0.0105, 0.9166], ["H", "1a", 0.399, 0.8514, 0.1141], ["H", "1a", 0.4633, 0.4819, 0.7937], ["H", "1a", 0.4987, 0.4281, 0.0383], ["H", "1a", 0.4793, 0.8103, 0.5686], ["H", "1a", 0.5054, 0.5245, 0.3424], ["H", "1a", 0.6299, 0.8758, 0.6216], ["H", "1a", 0.6328, 0.7088, 0.2279], ["H", "1a", 0.6813, 0.7295, 0.5582], ["H", "1a", 0.7195, 0.5423, 0.3328], ["H", "1a", 0.7206, 0.7857, 0.9521], ["H", "1a", 0.7227, 0.3082, 0.2633], ["H", "1a", 0.795, 0.3715, 0.7591], ["H", "1a", 0.8446, 0.7184, 0.7338], ["H", "1a", 0.8927, 0.1702, 0.7423], ["H", "1a", 0.9812, 0.5147, 0.6475], ["H", "1a", 0.974, 0.844, 0.2231], ["Fe", "1a", 0.8894, 0.1687, 0.0403], ["C", "1a", 0.0199, 0.862, 0.1043], ["C", "1a", 0.0207, 0.1853, 0.7447], ["C", "1a", 0.0587, 0.0314, 0.8491], ["C", "1a", 0.0964, 0.7472, 0.0651], ["C", "1a", 0.1111, 0.5948, 0.1878], ["C", "1a", 0.1159, 0.2058, 0.1851], ["C", "1a", 0.1409, 0.9247, 0.7998], ["C", "1a", 0.158, 0.781, 0.9088], ["C", "1a", 0.1965, 0.3514, 0.7741], ["C", "1a", 0.22, 0.3332, 0.9153], ["C", "1a", 0.2604, 0.2694, 0.1861], ["C", "1a", 0.275, 0.2327, 0.3362], ["C", "1a", 0.3663, 0.4043, 0.9068], ["C", "1a", 0.3864, 0.3723, 0.0427], ["C", "1a", 0.4199, 0.975, 0.0315], ["C", "1a", 0.5704, 0.0491, 0.0241], ["C", "1a", 0.6177, 0.8352, 0.5433], ["C", "1a", 0.6381, 0.5844, 0.2644], ["C", "1a", 0.7033, 0.9531, 0.3848], ["C", "1a", 0.7081, 0.5517, 0.1275], ["C", "1a", 0.7424, 0.6663, 0.9758], ["C", "1a", 0.7444, 0.4019, 0.1485], ["C", "1a", 0.8103, 0.6294, 0.8529], ["C", "1a", 0.841, 0.4775, 0.8838], ["C", "1a", 0.9067, 0.4211, 0.7633], ["O", "1a", 0.0432, 0.8442, 0.4562], ["O", "1a", 0.2036, 0.7247, 0.6162], ["O", "1a", 0.2349, 0.6632, 0.4132], ["O", "1a", 0.352, 0.9114, 0.354], ["O", "1a", 0.537, 0.1732, 0.5438], ["O", "1a", 0.6068, 0.2774, 0.6856], ["O", "1a", 0.7035, 0.0386, 0.6948], ["O", "1a", 0.831, 0.275, 0.4641], ["Cl", "1a", 0.2089, 0.7867, 0.4589], ["Cl", "1a", 0.6698, 0.1916, 0.5961]], "relaxed_in": "r²SCAN+rVV10", "starting_structure": "a measured one from the Crystallography Open Database"}, "values": {"filled_shells": {"N 2p": {"electrons_per_atom": 3.4, "centre_eV": -5.52, "lower_mark_eV": -9.2, "upper_mark_eV": -3.0}, "H 1s": {"electrons_per_atom": 0.6, "centre_eV": -6.14, "lower_mark_eV": -9.4, "upper_mark_eV": -3.7}, "Fe 3d": {"electrons_per_atom": 6.6, "centre_eV": -0.74, "lower_mark_eV": -5.5, "upper_mark_eV": 0.0}, "C 2p": {"electrons_per_atom": 2.7, "centre_eV": -5.79, "lower_mark_eV": -9.2, "upper_mark_eV": -2.5}, "O 2p": {"electrons_per_atom": 4.7, "centre_eV": -4.27, "lower_mark_eV": -8.9, "upper_mark_eV": -1.9}, "Cl 3p": {"electrons_per_atom": 1.4, "centre_eV": -8.83, "lower_mark_eV": -9.0, "upper_mark_eV": -7.2}}, "shares_within_0.3_eV_of_the_valence_band_top_percent": {"Fe 3d": 83, "C 2p": 14, "H 1s": 1, "N 2p": 1, "the rest": 1}, "shares_within_0.3_eV_of_the_conduction_band_bottom_percent": {"C 2p": 65, "N 2p": 24, "H 1s": 3, "Fe 3d": 2, "the rest": 5}, "shares_of_the_highest_filled_state_percent": {"Fe 3d": 80, "C 2p": 18, "H 1s": 1, "N 2p": 1, "the rest": 1}, "shares_of_the_lowest_empty_state_percent": {"C 2p": 65, "N 2p": 25, "H 1s": 3, "the rest": 6}}, "ground_state": {"method": "r²SCAN+rVV10", "program": "our DFT code", "energy_above_hull_meV_per_atom": 431, "magnetic_order": "none"}, "notes_on_the_results": {"notes": ["The remaining notes are on the crystal's structure and ground state.", "Its volume ends 8% smaller than in the measured structure from which it began. The calculation leaves out thermal and zero-point expansion."]}, "run_times": {"this_property": ["Our DFT code, r²SCAN+rVV10 single point with density of states (72 atoms, 36 k-points, 392-point k-mesh for the density of states): 11 min on 16 vCPUs (Intel Xeon)."]}}